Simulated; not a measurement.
{"material": "amorphous Sc₀.₉Ca₀.₁O₁.₄₅ on GaN", "family": "amorphous insulators on GaN and silicon carbide", "design": {"channel": "GaN", "host": "Sc", "guest": "Ca", "share": 0.1, "nitrogen": 0}, "what": "one periodic stack of amorphous Sc₀.₉Ca₀.₁O₁.₄₅ and GaN(0001), with two interfaces", "formula": "Ca5Ga120Sc42H18N120O77", "method": "Quenched from the melt with the learned potential PET-MAD, and partly relaxed in r²SCAN with the channel's inner planes held. The barriers use this stack's line-up, HSE06 edges for the channel, and dielectric-dependent PBE0 edges for the vibrating glass. The channel is two mirrored halves, whose backs are capped with hydrogen and face each other across a gap.", "check_against_measurements": {"summary": "Barriers for holes were compared with 18 photoemission values from three groups, mostly of simple oxides on GaN. A change of insulator within one group's values was 0.63 eV off, against 1.03 eV for predicting no change, but among the metal oxides alone it was hardly better than predicting no change. Barriers for electrons failed the same check (1.6 eV off, no better than no change), and oxynitrides, the interface's own dipole and the other properties are unchecked.", "properties": {"barrier for holes": {"bar": "missed, with an error in a change of 0.63 eV, where 0.5 was allowed and predicting no change gives 1.03", "least_change_taken_as_resolved": "0.65 eV"}}, "failed": {"barrier for electrons": "an error in a change of 1.63 eV, against a bar of 0.50 and 1.60 for predicting no change"}}, "known_limit": "Against 12 measured cases on GaN and SiC, ten of this method's conduction edges were within about 0.8 eV, as often high as low. MgO's was about 3 eV too low, and that of an oxide of Al and Ti 1.5 eV too high. So a change in the barrier for electrons between insulators was no better than predicting none.", "caveats": ["By our own rule, a cell is partly crystallised if its cations' strongest Bragg peak is over half a perfect crystal's. Glassy ones have 0.15 to 0.4 of it, and some lie between.", "The hybrid's gaps of these glasses can miss those of real films by about 2 eV either way. Silica's is 9.9 eV against a measured 8.9 (Afanas'ev and Stesmans, 2000), and MgO's barriers on GaN are 2.3 eV for holes and 0.1 for electrons, against a measured 1.2 and 2.8 (Supardan and colleagues, 2019)."], "quench_ps": 13.8, "partly_crystallised": false, "strongest_bragg_peak_of_the_cations": 0.375, "barriers_ev": {"electrons": 2.004, "holes": 0.913}, "r2scan_gap_at_one_k_point_ev": 2.052, "largest_force_left_ev_angstrom": 0.116, "structure_from_learned_potential": {"lattice_angstrom": [[9.567, 5.524, 0.0], [-9.567, 5.524, 0.0], [0.0, 0.0, 47.328]], "sites_fractional": [["Ga", 0.0018, 0.5003, 0.5932], ["Ga", 0.1697, 0.8349, 0.5929], ["Ga", 0.0027, 0.0026, 0.5924], ["Ga", 0.1709, 0.3342, 0.5923], ["Ga", 0.3352, 0.668, 0.5915], ["Ga", 0.3371, 0.1693, 0.5942], ["Ga", 0.5029, 0.5002, 0.5938], ["Ga", 0.6691, 0.8343, 0.5916], ["Ga", 0.5019, 0.0015, 0.5929], ["Ga", 0.6685, 0.3333, 0.5951], ["Ga", 0.8335, 0.6659, 0.5929], ["Ga", 0.8367, 0.1679, 0.5925], ["N", 0.1662, 0.6672, 0.579], ["N", 0.3358, 0.0026, 0.5796], ["N", 0.1704, 0.168, 0.5793], ["N", 0.3371, 0.5008, 0.5794], ["N", 0.502, 0.8348, 0.5788], ["N", 0.5035, 0.3335, 0.58], ["N", 0.6673, 0.6659, 0.5793], ["N", 0.8369, 0.0027, 0.5786], ["N", 0.6694, 0.1685, 0.5799], ["N", 0.8346, 0.4996, 0.5799], ["N", 0.0011, 0.8336, 0.5798], ["N", 0.0035, 0.3345, 0.5794], ["Ga", 0.1662, 0.6667, 0.5379], ["Ga", 0.3337, 0.0007, 0.5383], ["Ga", 0.1676, 0.1668, 0.5381], ["Ga", 0.3342, 0.4999, 0.538], ["Ga", 0.5004, 0.8339, 0.5378], ["Ga", 0.5007, 0.3331, 0.5386], ["Ga", 0.6664, 0.666, 0.538], ["Ga", 0.8341, 0.0006, 0.5377], ["Ga", 0.667, 0.1673, 0.5384], ["Ga", 0.8332, 0.4996, 0.5385], ["Ga", 0.0, 0.8331, 0.5383], ["Ga", 0.0005, 0.3336, 0.538], ["N", 0.0, 0.5, 0.5244], ["N", 0.1667, 0.8333, 0.5244], ["N", 0.0, 0.0, 0.5244], ["N", 0.1667, 0.3333, 0.5244], ["N", 0.3333, 0.6667, 0.5244], ["N", 0.3333, 0.1667, 0.5244], ["N", 0.5, 0.5, 0.5244], ["N", 0.6667, 0.8333, 0.5244], ["N", 0.5, 0.0, 0.5244], ["N", 0.6667, 0.3333, 0.5244], ["N", 0.8333, 0.6667, 0.5244], ["N", 0.8333, 0.1667, 0.5244], ["Ga", 0.0, 0.5, 0.4831], ["Ga", 0.1667, 0.8333, 0.4831], ["Ga", 0.0, 0.0, 0.4831], ["Ga", 0.1667, 0.3333, 0.4831], ["Ga", 0.3333, 0.6667, 0.4831], ["Ga", 0.3333, 0.1667, 0.4831], ["Ga", 0.5, 0.5, 0.4831], ["Ga", 0.6667, 0.8333, 0.4831], ["Ga", 0.5, 0.0, 0.4831], ["Ga", 0.6667, 0.3333, 0.4831], ["Ga", 0.8333, 0.6667, 0.4831], ["Ga", 0.8333, 0.1667, 0.4831], ["N", 0.1667, 0.6667, 0.4696], ["N", 0.3333, 1.0, 0.4696], ["N", 0.1667, 0.1667, 0.4696], ["N", 0.3333, 0.5, 0.4696], ["N", 0.5, 0.8333, 0.4696], ["N", 0.5, 0.3333, 0.4696], ["N", 0.6667, 0.6667, 0.4696], ["N", 0.8333, 1.0, 0.4696], ["N", 0.6667, 0.1667, 0.4696], ["N", 0.8333, 0.5, 0.4696], ["N", 0.0, 0.8333, 0.4696], ["N", 1.0, 0.3333, 0.4696], ["Ga", 0.1667, 0.6667, 0.4282], ["Ga", 0.3333, 1.0, 0.4282], ["Ga", 0.1667, 0.1667, 0.4282], ["Ga", 0.3333, 0.5, 0.4282], ["Ga", 0.5, 0.8333, 0.4282], ["Ga", 0.5, 0.3333, 0.4282], ["Ga", 0.6667, 0.6667, 0.4282], ["Ga", 0.8333, 1.0, 0.4282], ["Ga", 0.6667, 0.1667, 0.4282], ["Ga", 0.8333, 0.5, 0.4282], ["Ga", 0.0, 0.8333, 0.4282], ["Ga", 1.0, 0.3333, 0.4282], ["N", 0.0, 0.5, 0.4147], ["N", 0.1667, 0.8333, 0.4147], ["N", 0.0, 0.0, 0.4147], ["N", 0.1667, 0.3333, 0.4147], ["N", 0.3333, 0.6667, 0.4147], ["N", 0.3333, 0.1667, 0.4147], ["N", 0.5, 0.5, 0.4147], ["N", 0.6667, 0.8333, 0.4147], ["N", 0.5, 0.0, 0.4147], ["N", 0.6667, 0.3333, 0.4147], ["N", 0.8333, 0.6667, 0.4147], ["N", 0.8333, 0.1667, 0.4147], ["Ga", 0.0, 0.5, 0.3733], ["Ga", 0.1667, 0.8333, 0.3733], ["Ga", 0.0, 0.0, 0.3733], ["Ga", 0.1667, 0.3333, 0.3733], ["Ga", 0.3333, 0.6667, 0.3733], ["Ga", 0.3333, 0.1667, 0.3733], ["Ga", 0.5, 0.5, 0.3733], ["Ga", 0.6667, 0.8333, 0.3733], ["Ga", 0.5, 0.0, 0.3733], ["Ga", 0.6667, 0.3333, 0.3733], ["Ga", 0.8333, 0.6667, 0.3733], ["Ga", 0.8333, 0.1667, 0.3733], ["N", 0.1667, 0.6667, 0.3598], ["N", 0.3333, 1.0, 0.3598], ["N", 0.1667, 0.1667, 0.3598], ["N", 0.3333, 0.5, 0.3598], ["N", 0.5, 0.8333, 0.3598], ["N", 0.5, 0.3333, 0.3598], ["N", 0.6667, 0.6667, 0.3598], ["N", 0.8333, 1.0, 0.3598], ["N", 0.6667, 0.1667, 0.3598], ["N", 0.8333, 0.5, 0.3598], ["N", 0.0, 0.8333, 0.3598], ["N", 1.0, 0.3333, 0.3598], ["H", 0.3333, 1.0, 0.3383], ["H", 0.1667, 0.1667, 0.3383], ["H", 0.3333, 0.5, 0.3383], ["H", 0.5, 0.8333, 0.3383], ["H", 0.6667, 0.6667, 0.3383], ["H", 0.6667, 0.1667, 0.3383], ["H", 0.8333, 0.5, 0.3383], ["H", 0.0, 0.8333, 0.3383], ["H", 1.0, 0.3333, 0.3383], ["Ga", 0.9988, 0.5011, 0.9998], ["Ga", 0.1647, 0.8314, 0.9987], ["Ga", 0.998, 0.9979, 0.9997], ["Ga", 0.1663, 0.3318, 0.0012], ["Ga", 0.3311, 0.6663, 0.0007], ["Ga", 0.3314, 0.1652, 0.0005], ["Ga", 0.4989, 0.4998, 0.0016], ["Ga", 0.6659, 0.8338, 0.0007], ["Ga", 0.4982, 0.9988, 0.0008], ["Ga", 0.667, 0.3338, 0.0012], ["Ga", 0.8329, 0.6656, 0.9987], ["Ga", 0.8318, 0.1646, 0.0011], ["N", 0.1647, 0.6665, 0.0134], ["N", 0.3306, 0.9978, 0.0133], ["N", 0.1645, 0.1642, 0.0136], ["N", 0.3312, 0.5001, 0.0142], ["N", 0.4978, 0.8322, 0.014], ["N", 0.4988, 0.3313, 0.014], ["N", 0.6675, 0.6671, 0.0132], ["N", 0.8338, 0.9996, 0.0141], ["N", 0.6651, 0.1657, 0.0139], ["N", 0.8329, 0.5001, 0.0137], ["N", 0.9994, 0.8325, 0.0129], ["N", 0.9991, 0.3338, 0.0134], ["Ga", 0.1664, 0.6669, 0.0547], ["Ga", 0.3327, 0.9994, 0.0547], ["Ga", 0.1662, 0.166, 0.055], ["Ga", 0.333, 0.5002, 0.0553], ["Ga", 0.4998, 0.8332, 0.0551], ["Ga", 0.4998, 0.3328, 0.0552], ["Ga", 0.6676, 0.667, 0.0547], ["Ga", 0.8338, 1.0, 0.0551], ["Ga", 0.6665, 0.1665, 0.0551], ["Ga", 0.8337, 0.5005, 0.0548], ["Ga", 0.0001, 0.8331, 0.0543], ["Ga", 1.0, 0.3338, 0.0548], ["N", 0.0, 0.5, 0.0684], ["N", 0.1667, 0.8333, 0.0684], ["N", 0.0, 0.0, 0.0684], ["N", 0.1667, 0.3333, 0.0684], ["N", 0.3333, 0.6667, 0.0684], ["N", 0.3333, 0.1667, 0.0684], ["N", 0.5, 0.5, 0.0684], ["N", 0.6667, 0.8333, 0.0684], ["N", 0.5, 0.0, 0.0684], ["N", 0.6667, 0.3333, 0.0684], ["N", 0.8333, 0.6667, 0.0684], ["N", 0.8333, 0.1667, 0.0684], ["Ga", 0.0, 0.5, 0.1098], ["Ga", 0.1667, 0.8333, 0.1098], ["Ga", 0.0, 0.0, 0.1098], ["Ga", 0.1667, 0.3333, 0.1098], ["Ga", 0.3333, 0.6667, 0.1098], ["Ga", 0.3333, 0.1667, 0.1098], ["Ga", 0.5, 0.5, 0.1098], ["Ga", 0.6667, 0.8333, 0.1098], ["Ga", 0.5, 0.0, 0.1098], ["Ga", 0.6667, 0.3333, 0.1098], ["Ga", 0.8333, 0.6667, 0.1098], ["Ga", 0.8333, 0.1667, 0.1098], ["N", 0.1667, 0.6667, 0.1233], ["N", 0.3333, 1.0, 0.1233], ["N", 0.1667, 0.1667, 0.1233], ["N", 0.3333, 0.5, 0.1233], ["N", 0.5, 0.8333, 0.1233], ["N", 0.5, 0.3333, 0.1233], ["N", 0.6667, 0.6667, 0.1233], ["N", 0.8333, 1.0, 0.1233], ["N", 0.6667, 0.1667, 0.1233], ["N", 0.8333, 0.5, 0.1233], ["N", 0.0, 0.8333, 0.1233], ["N", 1.0, 0.3333, 0.1233], ["Ga", 0.1667, 0.6667, 0.1646], ["Ga", 0.3333, 1.0, 0.1646], ["Ga", 0.1667, 0.1667, 0.1646], ["Ga", 0.3333, 0.5, 0.1646], ["Ga", 0.5, 0.8333, 0.1646], ["Ga", 0.5, 0.3333, 0.1646], ["Ga", 0.6667, 0.6667, 0.1646], ["Ga", 0.8333, 1.0, 0.1646], ["Ga", 0.6667, 0.1667, 0.1646], ["Ga", 0.8333, 0.5, 0.1646], ["Ga", 0.0, 0.8333, 0.1646], ["Ga", 1.0, 0.3333, 0.1646], ["N", 0.0, 0.5, 0.1782], ["N", 0.1667, 0.8333, 0.1782], ["N", 0.0, 0.0, 0.1782], ["N", 0.1667, 0.3333, 0.1782], ["N", 0.3333, 0.6667, 0.1782], ["N", 0.3333, 0.1667, 0.1782], ["N", 0.5, 0.5, 0.1782], ["N", 0.6667, 0.8333, 0.1782], ["N", 0.5, 0.0, 0.1782], ["N", 0.6667, 0.3333, 0.1782], ["N", 0.8333, 0.6667, 0.1782], ["N", 0.8333, 0.1667, 0.1782], ["Ga", 0.0, 0.5, 0.2195], ["Ga", 0.1667, 0.8333, 0.2195], ["Ga", 0.0, 0.0, 0.2195], ["Ga", 0.1667, 0.3333, 0.2195], ["Ga", 0.3333, 0.6667, 0.2195], ["Ga", 0.3333, 0.1667, 0.2195], ["Ga", 0.5, 0.5, 0.2195], ["Ga", 0.6667, 0.8333, 0.2195], ["Ga", 0.5, 0.0, 0.2195], ["Ga", 0.6667, 0.3333, 0.2195], ["Ga", 0.8333, 0.6667, 0.2195], ["Ga", 0.8333, 0.1667, 0.2195], ["N", 0.1667, 0.6667, 0.233], ["N", 0.3333, 1.0, 0.233], ["N", 0.1667, 0.1667, 0.233], ["N", 0.3333, 0.5, 0.233], ["N", 0.5, 0.8333, 0.233], ["N", 0.5, 0.3333, 0.233], ["N", 0.6667, 0.6667, 0.233], ["N", 0.8333, 1.0, 0.233], ["N", 0.6667, 0.1667, 0.233], ["N", 0.8333, 0.5, 0.233], ["N", 0.0, 0.8333, 0.233], ["N", 1.0, 0.3333, 0.233], ["H", 0.3333, 1.0, 0.2546], ["H", 0.1667, 0.1667, 0.2546], ["H", 0.3333, 0.5, 0.2546], ["H", 0.5, 0.8333, 0.2546], ["H", 0.6667, 0.6667, 0.2546], ["H", 0.6667, 0.1667, 0.2546], ["H", 0.8333, 0.5, 0.2546], ["H", 0.0, 0.8333, 0.2546], ["H", 1.0, 0.3333, 0.2546], ["Sc", 0.5, 0.827, 0.9383], ["Sc", 0.8241, 0.9807, 0.9362], ["O", 0.5081, 0.8363, 0.6763], ["O", 0.0069, 0.8569, 0.6757], ["Ca", 0.2218, 0.3795, 0.8742], ["Sc", 0.2163, 0.8421, 0.7156], ["O", 0.7755, 0.2558, 0.8041], ["O", 0.8432, 0.0044, 0.6769], ["O", 0.3503, 0.845, 0.9146], ["O", 0.3176, 0.6649, 0.63], ["O", 0.3325, 0.3309, 0.9149], ["Sc", 0.9402, 0.0003, 0.7804], ["O", 0.8678, 0.8121, 0.7651], ["Sc", 0.5199, 0.689, 0.6991], ["Sc", 0.1793, 0.4963, 0.7149], ["O", 0.3586, 0.6663, 0.731], ["O", 0.9675, 0.0801, 0.735], ["O", 0.6703, 0.013, 0.9132], ["Sc", 0.872, 0.1656, 0.8253], ["O", 0.2087, 0.3859, 0.7444], ["Sc", 0.4983, 0.4498, 0.8293], ["O", 0.1646, 0.0, 0.9164], ["O", 0.4372, 0.125, 0.798], ["O", 0.3308, 0.6671, 0.961], ["O", 0.3274, 0.1741, 0.6334], ["Sc", 0.1763, 0.0035, 0.6551], ["O", 0.1692, 0.4887, 0.9162], ["Sc", 0.3272, 0.9973, 0.9354], ["Ca", 0.0057, 0.6679, 0.659], ["Ca", 0.9293, 0.8538, 0.7195], ["Sc", 0.8621, 0.2672, 0.7667], ["O", 0.0107, 0.0106, 0.6318], ["O", 0.0028, 0.4885, 0.6327], ["O", 0.999, 0.6614, 0.915], ["O", 0.5047, 0.4821, 0.6329], ["O", 0.8295, 0.1667, 0.9618], ["O", 0.6504, 0.4784, 0.9128], ["Sc", 0.1805, 0.5055, 0.6535], ["Sc", 0.8315, 0.8307, 0.6545], ["Sc", 0.8486, 0.1902, 0.8869], ["O", 0.7051, 0.1217, 0.8559], ["O", 0.9923, 0.9934, 0.9599], ["O", 0.5992, 0.3489, 0.8452], ["Sc", 0.0084, 0.172, 0.6562], ["Sc", 0.1616, 0.1596, 0.935], ["Ca", 0.2598, 0.0673, 0.8284], ["O", 0.6871, 0.6737, 0.6816], ["O", 0.4996, 0.1723, 0.9163], ["O", 0.6347, 0.5951, 0.804], ["O", 0.9937, 0.2226, 0.7885], ["Sc", 0.5267, 0.3766, 0.7278], ["O", 0.1898, 0.6635, 0.6826], ["O", 0.8429, 0.1713, 0.6324], ["O", 0.6948, 0.1508, 0.6833], ["Sc", 0.5129, 0.1564, 0.6861], ["Sc", 0.6652, 0.9892, 0.6529], ["O", 0.504, 0.345, 0.6843], ["O", 0.9975, 0.2607, 0.8584], ["Sc", 0.0043, 0.3358, 0.9404], ["O", 0.6658, 0.8574, 0.9624], ["O", 0.1689, 0.8293, 0.9592], ["O", 0.5441, 0.5667, 0.7404], ["O", 0.3413, 0.445, 0.8015], ["Sc", 0.4011, 0.5762, 0.7645], ["Sc", 0.202, 0.2843, 0.781], ["O", 0.3259, 0.2699, 0.853], ["Sc", 0.3453, 0.3425, 0.6571], ["Sc", 0.3383, 0.501, 0.9386], ["Sc", 0.7119, 0.625, 0.7672], ["Sc", 0.6399, 0.6464, 0.8977], ["O", 0.5438, 0.58, 0.861], ["O", 0.6527, 0.8613, 0.7236], ["O", 0.5062, 0.765, 0.7818], ["O", 0.3209, 0.4921, 0.6836], ["O", 0.9748, 0.4135, 0.737], ["O", 0.3525, 0.9075, 0.7473], ["Sc", 0.8306, 0.505, 0.934], ["Sc", 0.4997, 0.3404, 0.9402], ["O", 0.7199, 0.466, 0.747], ["Sc", 0.5237, 0.8872, 0.7509], ["O", 0.6685, 0.3363, 0.9614], ["O", 0.8245, 0.6625, 0.6324], ["O", 0.0197, 0.3412, 0.6789], ["O", 0.1446, 0.0825, 0.7905], ["Sc", 0.9889, 0.8233, 0.933], ["O", 0.5061, 0.9922, 0.632], ["O", 0.0016, 0.5014, 0.9601], ["O", 0.3269, 0.1624, 0.961], ["O", 0.0186, 0.7048, 0.7237], ["O", 0.4785, 0.4797, 0.9634], ["O", 0.9861, 0.1659, 0.9161], ["O", 0.1641, 0.326, 0.9617], ["O", 0.5079, 0.1835, 0.7265], ["Sc", 0.4681, 0.2559, 0.8772], ["O", 0.1779, 0.3368, 0.6324], ["O", 0.8191, 0.4757, 0.6815], ["O", 0.6849, 0.3432, 0.6343], ["O", 0.7113, 0.0914, 0.7511], ["O", 0.3448, 0.265, 0.75], ["O", 0.1793, 0.0014, 0.7293], ["Sc", 0.3474, 0.8283, 0.6545], ["O", 0.6932, 0.8526, 0.6298], ["Sc", 0.356, 0.087, 0.7582], ["Sc", 0.788, 0.0574, 0.7146], ["Sc", 0.5956, 0.1896, 0.8257], ["Sc", 0.8812, 0.5099, 0.7219], ["O", 0.3263, 0.9759, 0.6811], ["Sc", 0.6677, 0.5025, 0.6572], ["Sc", 0.6629, 0.1675, 0.9393], ["O", 0.4893, 0.8231, 0.8546], ["O", 0.8343, 0.3199, 0.9157], ["Sc", 0.1684, 0.6662, 0.9317], ["O", 0.8494, 0.6614, 0.9602], ["O", 0.4982, 0.0021, 0.9612], ["O", 0.4929, 0.6639, 0.9176], ["Ca", 0.612, 0.7802, 0.8244], ["Sc", 0.8375, 0.3292, 0.6572], ["O", 0.1745, 0.1739, 0.6797], ["Sc", 0.17, 0.1754, 0.7221], ["Sc", 0.5118, 0.9634, 0.877], ["O", 0.8294, 0.9741, 0.8157], ["O", 0.8215, 0.8249, 0.9126], ["O", 0.1824, 0.8449, 0.6322], ["O", 0.4305, 0.0776, 0.8585]]}, "structure_after_r2scan": {"lattice_angstrom": [[9.567, 5.524, 0.0], [-9.567, 5.524, 0.0], [0.0, 0.0, 47.328]], "sites_fractional": [["Ga", 0.0024, 0.4992, 0.5929], ["Ga", 0.1708, 0.835, 0.593], ["Ga", 0.0036, 0.0019, 0.5925], ["Ga", 0.1711, 0.3338, 0.5927], ["Ga", 0.3344, 0.6672, 0.5923], ["Ga", 0.3376, 0.169, 0.5945], ["Ga", 0.503, 0.4995, 0.5938], ["Ga", 0.6701, 0.8333, 0.5915], ["Ga", 0.5021, 0.0005, 0.5936], ["Ga", 0.6687, 0.3323, 0.5947], ["Ga", 0.8342, 0.6656, 0.5923], ["Ga", 0.8373, 0.1667, 0.5924], ["N", 0.1668, 0.6671, 0.579], ["N", 0.337, 0.0027, 0.5798], ["N", 0.1711, 0.1679, 0.5794], ["N", 0.3371, 0.5008, 0.5797], ["N", 0.502, 0.8337, 0.5793], ["N", 0.5036, 0.333, 0.58], ["N", 0.6675, 0.6649, 0.5791], ["N", 0.8379, 0.0018, 0.5786], ["N", 0.6694, 0.1669, 0.58], ["N", 0.8351, 0.4987, 0.5797], ["N", 0.0023, 0.8337, 0.5797], ["N", 0.0042, 0.3337, 0.5793], ["Ga", 0.1663, 0.6668, 0.5381], ["Ga", 0.3341, 0.0009, 0.5385], ["Ga", 0.1676, 0.1669, 0.5383], ["Ga", 0.3342, 0.5001, 0.5383], ["Ga", 0.5001, 0.8337, 0.5381], ["Ga", 0.5005, 0.333, 0.5387], ["Ga", 0.6664, 0.6659, 0.538], ["Ga", 0.8343, 0.0006, 0.5378], ["Ga", 0.6668, 0.1669, 0.5386], ["Ga", 0.8332, 0.4994, 0.5384], ["Ga", 0.0004, 0.8334, 0.5383], ["Ga", 0.0007, 0.3335, 0.5381], ["N", 0.0, 0.5, 0.5244], ["N", 0.1667, 0.8333, 0.5244], ["N", 0.0, 0.0, 0.5244], ["N", 0.1667, 0.3333, 0.5244], ["N", 0.3333, 0.6667, 0.5244], ["N", 0.3333, 0.1667, 0.5244], ["N", 0.5, 0.5, 0.5244], ["N", 0.6667, 0.8333, 0.5244], ["N", 0.5, 0.0, 0.5244], ["N", 0.6667, 0.3333, 0.5244], ["N", 0.8333, 0.6667, 0.5244], ["N", 0.8333, 0.1667, 0.5244], ["Ga", 0.0, 0.5, 0.4831], ["Ga", 0.1667, 0.8333, 0.4831], ["Ga", 0.0, 0.0, 0.4831], ["Ga", 0.1667, 0.3333, 0.4831], ["Ga", 0.3333, 0.6667, 0.4831], ["Ga", 0.3333, 0.1667, 0.4831], ["Ga", 0.5, 0.5, 0.4831], ["Ga", 0.6667, 0.8333, 0.4831], ["Ga", 0.5, 0.0, 0.4831], ["Ga", 0.6667, 0.3333, 0.4831], ["Ga", 0.8333, 0.6667, 0.4831], ["Ga", 0.8333, 0.1667, 0.4831], ["N", 0.1667, 0.6667, 0.4696], ["N", 0.3333, 1.0, 0.4696], ["N", 0.1667, 0.1667, 0.4696], ["N", 0.3333, 0.5, 0.4696], ["N", 0.5, 0.8333, 0.4696], ["N", 0.5, 0.3333, 0.4696], ["N", 0.6667, 0.6667, 0.4696], ["N", 0.8333, 1.0, 0.4696], ["N", 0.6667, 0.1667, 0.4696], ["N", 0.8333, 0.5, 0.4696], ["N", 0.0, 0.8333, 0.4696], ["N", 1.0, 0.3333, 0.4696], ["Ga", 0.1667, 0.6667, 0.4282], ["Ga", 0.3333, 1.0, 0.4282], ["Ga", 0.1667, 0.1667, 0.4282], ["Ga", 0.3333, 0.5, 0.4282], ["Ga", 0.5, 0.8333, 0.4282], ["Ga", 0.5, 0.3333, 0.4282], ["Ga", 0.6667, 0.6667, 0.4282], ["Ga", 0.8333, 1.0, 0.4282], ["Ga", 0.6667, 0.1667, 0.4282], ["Ga", 0.8333, 0.5, 0.4282], ["Ga", 0.0, 0.8333, 0.4282], ["Ga", 1.0, 0.3333, 0.4282], ["N", 0.0, 0.5, 0.4147], ["N", 0.1667, 0.8333, 0.4147], ["N", 0.0, 0.0, 0.4147], ["N", 0.1667, 0.3333, 0.4147], ["N", 0.3333, 0.6667, 0.4147], ["N", 0.3333, 0.1667, 0.4147], ["N", 0.5, 0.5, 0.4147], ["N", 0.6667, 0.8333, 0.4147], ["N", 0.5, 0.0, 0.4147], ["N", 0.6667, 0.3333, 0.4147], ["N", 0.8333, 0.6667, 0.4147], ["N", 0.8333, 0.1667, 0.4147], ["Ga", 0.0, 0.5, 0.3733], ["Ga", 0.1667, 0.8333, 0.3733], ["Ga", 0.0, 0.0, 0.3733], ["Ga", 0.1667, 0.3333, 0.3733], ["Ga", 0.3333, 0.6667, 0.3733], ["Ga", 0.3333, 0.1667, 0.3733], ["Ga", 0.5, 0.5, 0.3733], ["Ga", 0.6667, 0.8333, 0.3733], ["Ga", 0.5, 0.0, 0.3733], ["Ga", 0.6667, 0.3333, 0.3733], ["Ga", 0.8333, 0.6667, 0.3733], ["Ga", 0.8333, 0.1667, 0.3733], ["N", 0.1667, 0.6667, 0.3598], ["N", 0.3333, 1.0, 0.3598], ["N", 0.1667, 0.1667, 0.3598], ["N", 0.3333, 0.5, 0.3598], ["N", 0.5, 0.8333, 0.3598], ["N", 0.5, 0.3333, 0.3598], ["N", 0.6667, 0.6667, 0.3598], ["N", 0.8333, 1.0, 0.3598], ["N", 0.6667, 0.1667, 0.3598], ["N", 0.8333, 0.5, 0.3598], ["N", 0.0, 0.8333, 0.3598], ["N", 1.0, 0.3333, 0.3598], ["H", 0.3333, 1.0, 0.3383], ["H", 0.1667, 0.1667, 0.3383], ["H", 0.3333, 0.5, 0.3383], ["H", 0.5, 0.8333, 0.3383], ["H", 0.6667, 0.6667, 0.3383], ["H", 0.6667, 0.1667, 0.3383], ["H", 0.8333, 0.5, 0.3383], ["H", 0.0, 0.8333, 0.3383], ["H", 1.0, 0.3333, 0.3383], ["Ga", 0.9973, 0.5013, 0.9994], ["Ga", 0.1631, 0.8319, 0.9987], ["Ga", 0.9962, 0.9986, 0.9996], ["Ga", 0.1647, 0.3328, 0.0005], ["Ga", 0.3299, 0.6666, 1.0], ["Ga", 0.3301, 0.1662, 0.0004], ["Ga", 0.4966, 0.5, 0.0009], ["Ga", 0.6643, 0.8345, 0.9999], ["Ga", 0.4964, 0.9989, 0.0005], ["Ga", 0.6652, 0.3347, 0.0009], ["Ga", 0.8317, 0.6665, 0.9986], ["Ga", 0.8302, 0.1651, 0.0005], ["N", 0.1638, 0.6668, 0.0131], ["N", 0.3295, 0.9986, 0.0132], ["N", 0.1632, 0.1654, 0.0134], ["N", 0.3296, 0.5006, 0.0138], ["N", 0.4965, 0.8325, 0.0136], ["N", 0.4976, 0.3325, 0.0138], ["N", 0.6656, 0.6675, 0.0128], ["N", 0.8319, 0.0, 0.0137], ["N", 0.6638, 0.1663, 0.0135], ["N", 0.8318, 0.5006, 0.0135], ["N", 0.9982, 0.8334, 0.0129], ["N", 0.9975, 0.334, 0.0131], ["Ga", 0.1663, 0.6669, 0.0545], ["Ga", 0.3325, 0.9995, 0.0546], ["Ga", 0.166, 0.1663, 0.0548], ["Ga", 0.3328, 0.5003, 0.0549], ["Ga", 0.4996, 0.8331, 0.0548], ["Ga", 0.4997, 0.3331, 0.055], ["Ga", 0.6672, 0.6671, 0.0544], ["Ga", 0.8335, 0.0, 0.0548], ["Ga", 0.6663, 0.1666, 0.0549], ["Ga", 0.8335, 0.5005, 0.0547], ["Ga", 0.9999, 0.8333, 0.0543], ["Ga", 0.9998, 0.3338, 0.0546], ["N", 0.0, 0.5, 0.0684], ["N", 0.1667, 0.8333, 0.0684], ["N", 0.0, 0.0, 0.0684], ["N", 0.1667, 0.3333, 0.0684], ["N", 0.3333, 0.6667, 0.0684], ["N", 0.3333, 0.1667, 0.0684], ["N", 0.5, 0.5, 0.0684], ["N", 0.6667, 0.8333, 0.0684], ["N", 0.5, 0.0, 0.0684], ["N", 0.6667, 0.3333, 0.0684], ["N", 0.8333, 0.6667, 0.0684], ["N", 0.8333, 0.1667, 0.0684], ["Ga", 0.0, 0.5, 0.1098], ["Ga", 0.1667, 0.8333, 0.1098], ["Ga", 0.0, 0.0, 0.1098], ["Ga", 0.1667, 0.3333, 0.1098], ["Ga", 0.3333, 0.6667, 0.1098], ["Ga", 0.3333, 0.1667, 0.1098], ["Ga", 0.5, 0.5, 0.1098], ["Ga", 0.6667, 0.8333, 0.1098], ["Ga", 0.5, 0.0, 0.1098], ["Ga", 0.6667, 0.3333, 0.1098], ["Ga", 0.8333, 0.6667, 0.1098], ["Ga", 0.8333, 0.1667, 0.1098], ["N", 0.1667, 0.6667, 0.1233], ["N", 0.3333, 1.0, 0.1233], ["N", 0.1667, 0.1667, 0.1233], ["N", 0.3333, 0.5, 0.1233], ["N", 0.5, 0.8333, 0.1233], ["N", 0.5, 0.3333, 0.1233], ["N", 0.6667, 0.6667, 0.1233], ["N", 0.8333, 1.0, 0.1233], ["N", 0.6667, 0.1667, 0.1233], ["N", 0.8333, 0.5, 0.1233], ["N", 0.0, 0.8333, 0.1233], ["N", 1.0, 0.3333, 0.1233], ["Ga", 0.1667, 0.6667, 0.1646], ["Ga", 0.3333, 1.0, 0.1646], ["Ga", 0.1667, 0.1667, 0.1646], ["Ga", 0.3333, 0.5, 0.1646], ["Ga", 0.5, 0.8333, 0.1646], ["Ga", 0.5, 0.3333, 0.1646], ["Ga", 0.6667, 0.6667, 0.1646], ["Ga", 0.8333, 1.0, 0.1646], ["Ga", 0.6667, 0.1667, 0.1646], ["Ga", 0.8333, 0.5, 0.1646], ["Ga", 0.0, 0.8333, 0.1646], ["Ga", 1.0, 0.3333, 0.1646], ["N", 0.0, 0.5, 0.1782], ["N", 0.1667, 0.8333, 0.1782], ["N", 0.0, 0.0, 0.1782], ["N", 0.1667, 0.3333, 0.1782], ["N", 0.3333, 0.6667, 0.1782], ["N", 0.3333, 0.1667, 0.1782], ["N", 0.5, 0.5, 0.1782], ["N", 0.6667, 0.8333, 0.1782], ["N", 0.5, 0.0, 0.1782], ["N", 0.6667, 0.3333, 0.1782], ["N", 0.8333, 0.6667, 0.1782], ["N", 0.8333, 0.1667, 0.1782], ["Ga", 0.0, 0.5, 0.2195], ["Ga", 0.1667, 0.8333, 0.2195], ["Ga", 0.0, 0.0, 0.2195], ["Ga", 0.1667, 0.3333, 0.2195], ["Ga", 0.3333, 0.6667, 0.2195], ["Ga", 0.3333, 0.1667, 0.2195], ["Ga", 0.5, 0.5, 0.2195], ["Ga", 0.6667, 0.8333, 0.2195], ["Ga", 0.5, 0.0, 0.2195], ["Ga", 0.6667, 0.3333, 0.2195], ["Ga", 0.8333, 0.6667, 0.2195], ["Ga", 0.8333, 0.1667, 0.2195], ["N", 0.1667, 0.6667, 0.233], ["N", 0.3333, 1.0, 0.233], ["N", 0.1667, 0.1667, 0.233], ["N", 0.3333, 0.5, 0.233], ["N", 0.5, 0.8333, 0.233], ["N", 0.5, 0.3333, 0.233], ["N", 0.6667, 0.6667, 0.233], ["N", 0.8333, 1.0, 0.233], ["N", 0.6667, 0.1667, 0.233], ["N", 0.8333, 0.5, 0.233], ["N", 0.0, 0.8333, 0.233], ["N", 1.0, 0.3333, 0.233], ["H", 0.3333, 1.0, 0.2546], ["H", 0.1667, 0.1667, 0.2546], ["H", 0.3333, 0.5, 0.2546], ["H", 0.5, 0.8333, 0.2546], ["H", 0.6667, 0.6667, 0.2546], ["H", 0.6667, 0.1667, 0.2546], ["H", 0.8333, 0.5, 0.2546], ["H", 0.0, 0.8333, 0.2546], ["H", 1.0, 0.3333, 0.2546], ["Sc", 0.4969, 0.8277, 0.9369], ["Sc", 0.8209, 0.9855, 0.9355], ["O", 0.5086, 0.829, 0.676], ["O", 0.0139, 0.8546, 0.6777], ["Ca", 0.1684, 0.3499, 0.8764], ["Sc", 0.1957, 0.8462, 0.7151], ["O", 0.7224, 0.2549, 0.8026], ["O", 0.8441, 0.0008, 0.677], ["O", 0.3423, 0.8453, 0.9143], ["O", 0.3108, 0.6623, 0.6306], ["O", 0.3267, 0.3269, 0.914], ["Sc", 0.9001, 0.0134, 0.7774], ["O", 0.8496, 0.8194, 0.7671], ["Sc", 0.5312, 0.6871, 0.6995], ["Sc", 0.1932, 0.5026, 0.7169], ["O", 0.3814, 0.6581, 0.7315], ["O", 0.9631, 0.0851, 0.7339], ["O", 0.6619, 0.0122, 0.9129], ["Sc", 0.8302, 0.1754, 0.823], ["O", 0.213, 0.381, 0.7453], ["Sc", 0.4749, 0.4557, 0.83], ["O", 0.1603, 0.0022, 0.9166], ["O", 0.4011, 0.1173, 0.7964], ["O", 0.3284, 0.6672, 0.9602], ["O", 0.3295, 0.174, 0.6337], ["Sc", 0.1792, 0.0044, 0.656], ["O", 0.1619, 0.489, 0.9157], ["Sc", 0.3214, 0.998, 0.936], ["Ca", 0.0071, 0.6666, 0.6571], ["Ca", 0.9056, 0.8557, 0.7197], ["Sc", 0.8107, 0.2856, 0.7644], ["O", 0.0132, 0.0075, 0.632], ["O", 0.003, 0.4858, 0.6322], ["O", 0.9943, 0.6631, 0.9147], ["O", 0.505, 0.4822, 0.6327], ["O", 0.8252, 0.1671, 0.9612], ["O", 0.6493, 0.4868, 0.9133], ["Sc", 0.1772, 0.5007, 0.6547], ["Sc", 0.8378, 0.8312, 0.6545], ["Sc", 0.8168, 0.1831, 0.8856], ["O", 0.6688, 0.1261, 0.8563], ["O", 0.988, 0.9962, 0.9597], ["O", 0.5579, 0.3413, 0.8462], ["Sc", 0.0103, 0.1695, 0.657], ["Sc", 0.1567, 0.1606, 0.9357], ["Ca", 0.2226, 0.0771, 0.8238], ["O", 0.6961, 0.6744, 0.6808], ["O", 0.4906, 0.1708, 0.9157], ["O", 0.5926, 0.5677, 0.7968], ["O", 0.9493, 0.2502, 0.7873], ["Sc", 0.5472, 0.3768, 0.7258], ["O", 0.1803, 0.6593, 0.685], ["O", 0.8436, 0.1668, 0.632], ["O", 0.6967, 0.148, 0.6817], ["Sc", 0.5147, 0.1553, 0.6825], ["Sc", 0.6666, 0.9836, 0.653], ["O", 0.5091, 0.3459, 0.6826], ["O", 0.9601, 0.2566, 0.8567], ["Sc", 0.9967, 0.3354, 0.9393], ["O", 0.6623, 0.8598, 0.9617], ["O", 0.1641, 0.8294, 0.9593], ["O", 0.5811, 0.5735, 0.7383], ["O", 0.3196, 0.4528, 0.8033], ["Sc", 0.4313, 0.5663, 0.767], ["Sc", 0.1505, 0.3089, 0.7843], ["O", 0.2937, 0.2756, 0.8526], ["Sc", 0.3468, 0.3425, 0.6578], ["Sc", 0.3348, 0.5024, 0.9371], ["Sc", 0.7314, 0.6174, 0.7677], ["Sc", 0.6423, 0.6532, 0.8965], ["O", 0.567, 0.6102, 0.8579], ["O", 0.6634, 0.8649, 0.7224], ["O", 0.5021, 0.7591, 0.781], ["O", 0.3194, 0.4903, 0.6837], ["O", 0.9812, 0.4169, 0.7361], ["O", 0.3508, 0.9021, 0.7428], ["Sc", 0.8252, 0.5063, 0.9336], ["Sc", 0.4969, 0.3427, 0.9392], ["O", 0.7407, 0.4454, 0.7491], ["Sc", 0.5144, 0.8692, 0.7484], ["O", 0.6627, 0.3367, 0.9611], ["O", 0.8283, 0.6635, 0.6316], ["O", 0.0146, 0.3351, 0.6779], ["O", 0.1014, 0.1129, 0.7905], ["Sc", 0.9839, 0.8245, 0.9328], ["O", 0.5055, 0.9891, 0.6327], ["O", 0.9977, 0.502, 0.9598], ["O", 0.323, 0.1635, 0.961], ["O", 0.0012, 0.7141, 0.7286], ["O", 0.4706, 0.4782, 0.9628], ["O", 0.985, 0.1718, 0.9142], ["O", 0.1586, 0.3274, 0.9611], ["O", 0.5279, 0.1841, 0.7232], ["Sc", 0.4213, 0.2411, 0.8771], ["O", 0.1783, 0.3359, 0.6326], ["O", 0.8223, 0.4774, 0.6806], ["O", 0.6838, 0.3395, 0.6339], ["O", 0.7055, 0.0894, 0.7507], ["O", 0.3695, 0.2732, 0.7453], ["O", 0.1832, 0.0095, 0.7313], ["Sc", 0.3475, 0.8259, 0.6561], ["O", 0.6983, 0.8503, 0.6295], ["Sc", 0.3711, 0.0916, 0.7539], ["Sc", 0.7887, 0.0679, 0.7143], ["Sc", 0.5507, 0.1808, 0.8258], ["Sc", 0.8979, 0.5193, 0.7203], ["O", 0.325, 0.9762, 0.6808], ["Sc", 0.6705, 0.5021, 0.6564], ["Sc", 0.6545, 0.1672, 0.9392], ["O", 0.4611, 0.8298, 0.8519], ["O", 0.8242, 0.3199, 0.9156], ["Sc", 0.1624, 0.6664, 0.9318], ["O", 0.8474, 0.6639, 0.9602], ["O", 0.4924, 0.0015, 0.961], ["O", 0.4892, 0.6648, 0.9162], ["Ca", 0.5924, 0.786, 0.8241], ["Sc", 0.8383, 0.3259, 0.6568], ["O", 0.1769, 0.1746, 0.6808], ["Sc", 0.1753, 0.1833, 0.7247], ["Sc", 0.4763, 0.9612, 0.876], ["O", 0.7901, 0.9879, 0.813], ["O", 0.8206, 0.8307, 0.9124], ["O", 0.1839, 0.8456, 0.6321], ["O", 0.3842, 0.0677, 0.8575]]}, "definitions": "The barrier for holes is the channel's valence edge less the insulator's, and that for electrons is the insulator's conduction edge less the channel's. By our own rule, the glass's valence edge passes over one filled level for every 20 anions, which in oxides usually puts it 0.2 to 0.7 eV under the highest, and with nitrogen can put it further. Its conduction edge passes over up to as many empty levels that are spread over fewer than ten atoms.", "run_times": ["r²SCAN and HSE06 on the channel's crystal (4 atoms): 11 s on 16 vCPUs (Intel Xeon).", "melt, quench and vibrations of the glass with PET-MAD, 6 runs (108 atoms): 1,963 to 2,852 s each on 4 vCPUs (AMD EPYC).", "r²SCAN relaxation of the glass in the DFT code, 6 runs (108 atoms): 158 to 622 s each on 16 vCPUs (AMD EPYC, Intel Xeon).", "levels of the glass in the DFT code, once with HSE06 and twice with dielectric-dependent PBE0, 6 runs (108 atoms): 505 to 975 s each on 16 vCPUs (AMD EPYC, Intel Xeon).", "melt and quench of the insulator on the channel with PET-MAD, 10 runs (292 atoms): 872 to 2,027 s each on 16 vCPUs (AMD EPYC, Intel Xeon).", "r²SCAN relaxation of the stack in the DFT code, 10 runs (382 atoms): 420 to 1,007 s each on 16 vCPUs (Intel Xeon)."]}